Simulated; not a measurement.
{"formula": "NbNi12Ga3", "space_group": "P4/mmm", "property": "Bader charges", "method": {"name": "r²SCAN, with Bader's analysis of the density", "program": "our DFT code", "known_error": "In our tests on over 100 crystals, our DFT code's and VASP's mean charges of an element differed by 0.01 e in the median, and by about 0.3 e at most, in perchlorates, where our DFT code's match a calculation with all the electrons."}, "notes": ["Sites are numbered by element in the order of the structure's list, and are given only where an element's atoms differ by 0.05 e or more.", "A Bader charge is not an oxidation state: in a salt it's usually smaller, and in an alloy it also counts how the atoms share the space.", "Our own script averages the atoms' charges, and gives any maximum of the density on a bond between two like atoms of a non-metal or metalloid to those atoms.", "Electrons between the atoms, as in an electride, count as an atom's unless the density has a maximum there."], "caution": "The crystal's structure or ground state is in some doubt; see the notes after the results.", "values": {"mean_charges_e": {"Nb": 1.28, "Ni": -0.22, "Ga": 0.45}, "charges_of_unlike_sites_e": {"Ni1": -0.42, "Ni2": -0.13, "Ni3": -0.16, "Ni4": -0.28, "Ni5": -0.16}, "mean_basin_volumes_Å3": {"Nb": 11.9, "Ni": 11.3, "Ga": 11.1}}, "structure": {"cell": {"a": 3.576, "c": 14.137}, "sites": [["Nb", "1a", 0, 0, 0], ["Ni", "1c", 0.5, 0.5, 0], ["Ni", "1d", 0.5, 0.5, 0.5], ["Ni", "2h", 0.5, 0.5, 0.2529], ["Ni", "4i", 0, 0.5, 0.1287], ["Ni", "4i", 0, 0.5, 0.3768], ["Ga", "1b", 0, 0, 0.5], ["Ga", "2g", 0, 0, 0.2551]], "relaxed_in": "r²SCAN", "starting_structure": "a calculated one from the Materials Project"}, "ground_state": {"method": "r²SCAN", "program": "our DFT code", "energy_above_hull_meV_per_atom": 0, "magnetic_order": "ferromagnetic", "kind_of_order_is_decided_in_this_method": false}, "notes_on_the_results": {"notes": ["The remaining notes are on the crystal's structure and ground state.", "The magnetic order is undecided, since the lowest states are too close to rank with confidence. DFT often gives a metal weak moments that the real one lacks, so this one's may not be real."]}, "run_times": {"this_property": ["Our DFT code, r²SCAN single point with Bader charges (16 atoms, 1,352 k-points, spin-polarised): 79 s on 16 vCPUs (AMD EPYC)."]}}